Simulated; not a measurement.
{"formula": "La4SnGeN", "space_group": "Cmcm", "property": "a calculation that gave no result", "of": {"calculation": "magnetocrystalline anisotropy", "settings": {"functional": "r2SCAN", "self-consistent": false}}, "method": {"name": "magnetocrystalline anisotropy, for the crystal as relaxed in r²SCAN", "program": "dft"}, "caution": "The crystal's structure or ground state is in some doubt; see the notes after the results.", "structure": {"cell": {"a": 6.922, "b": 17.011, "c": 6.948}, "sites": [["La", "4c", 0, 0.0661, 0.25], ["La", "4c", 0, 0.4157, 0.25], ["La", "8d", 0.25, 0.25, 0], ["Sn", "4c", 0, 0.6096, 0.25], ["Ge", "4c", 0, 0.8855, 0.25], ["N", "4c", 0, 0.2722, 0.25]], "relaxed_in": "r²SCAN", "starting_structure": "a calculated one from the Alexandria database"}, "ground_state": {"method": "r²SCAN", "program": "dft", "energy_above_hull_meV_per_atom": 66, "magnetic_order": "ferromagnetic", "kind_of_order_is_decided_in_this_method": false}, "notes_on_the_results": {"notes": ["The anisotropy is not settled, since the spins' response to spin–orbit coupling could not be solved.", "The remaining notes are on the crystal's structure and ground state.", "The magnetic order is undecided, since a rougher run with opposed spins, which are slight within the atomic spheres, ended near or below parallel spins and wasn't followed up. DFT often gives a metal weak moments that the real one lacks, so this one's may not be real."]}, "run_times": {"this_calculation": ["r²SCAN single point with force-theorem magnetic anisotropy, stopped by an error (14 atoms, 162 k-points, spin-polarised): 2.5 min on 16 vCPUs (Intel Xeon)."]}}